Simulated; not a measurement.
{"formula": "Ni6GaSn", "space_group": "P4/mmm", "property": "Bader charges", "method": {"name": "r²SCAN, with Bader's analysis of the density", "program": "our DFT code", "known_error": "In our tests on over 100 crystals, our DFT code's and VASP's mean charges of an element differed by 0.01 e in the median, and by about 0.3 e at most, in perchlorates, where our DFT code's match a calculation with all the electrons."}, "notes": ["Sites are numbered by element in the order of the structure's list, and are given only where an element's atoms differ by 0.05 e or more.", "A Bader charge is not an oxidation state: in a salt it's usually smaller, and in an alloy it also counts how the atoms share the space.", "Our own script averages the atoms' charges, and gives any maximum of the density on a bond between two like atoms of a non-metal or metalloid to those atoms.", "Electrons between the atoms, as in an electride, count as an atom's unless the density has a maximum there.", "The values leave out spin–orbit coupling.", "The remaining notes are on the crystal's structure and ground state.", "r²SCAN can give a metal moments that are too large, or that the real one lacks, and can choose the wrong order."], "caution": "The crystal's structure or ground state is in some doubt; see the notes after the results.", "values": {"mean_charges_e": {"Ni": -0.17, "Ga": 0.45, "Sn": 0.58}, "charges_of_unlike_sites_e": {"Ni1": -0.1, "Ni2": -0.23, "Ni3": -0.17}, "mean_basin_volumes_Å3": {"Ni": 11.5, "Ga": 11.1, "Sn": 14.6}}, "structure": {"cell": {"a": 3.631, "c": 7.177}, "sites": [["Ni", "1a", 0, 0, 0], ["Ni", "1b", 0, 0, 0.5], ["Ni", "4i", 0, 0.5, 0.2369], ["Ga", "1c", 0.5, 0.5, 0], ["Sn", "1d", 0.5, 0.5, 0.5]], "relaxed_in": "r²SCAN", "starting_structure": "a calculated one, made by putting other elements into a structure from the Materials Project or the Crystallography Open Database and relaxing it with the learned potential PET-OMat"}, "ground_state": {"method": "r²SCAN", "program": "our DFT code", "energy_above_hull_meV_per_atom": 9, "magnetic_order": "antiferromagnetic", "kind_of_order_is_decided_in_this_method": false}, "notes_on_the_results": {"notes": ["The remaining notes are on the crystal's structure and ground state.", "The magnetic order is undecided, since the lowest states are too close to rank with confidence."]}, "run_times": {"this_property": ["Our DFT code, r²SCAN single point with Bader charges (16 atoms, 484 k-points, spin-polarised): 36 s on 16 vCPUs (AMD EPYC)."]}}